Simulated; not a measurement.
{"formula": "Sr6RhAu3", "space_group": "P2_1/c", "property": "electric field gradients and quadrupole couplings", "method": {"name": "r²SCAN", "program": "dft", "known_error": "These runs use's own PAW data, which differ from the ground state's."}, "notes": ["The gradients are for atoms at rest. Vzz is the tensor's principal value of largest size. A coupling is the size of eQVzz/h, for the isotope's tabulated quadrupole moment Q (Stone, IAEA, INDC(NDS)-0833, 2021). A site's number counts its element's sites in the structure's order.", "Spin–orbit coupling is left out, which can move the gradients at and beside Au. In our tests it moved some heavy elements' by next to nothing, and Bi's in Bi₂Se₃ by over half."], "caution": "Some of these results are doubtful; see the notes after them.", "values": {"sites": {"Sr1": {"Vzz_1e21_V_per_m2": 3.42, "asymmetry": 0.52, "isotope": "87Sr", "quadrupole_coupling_size_MHz": 25.2, "highest_NQR_line_MHz": 4.11}, "Sr2": {"Vzz_1e21_V_per_m2": -3.67, "asymmetry": 0.78, "isotope": "87Sr", "quadrupole_coupling_size_MHz": 27.1, "highest_NQR_line_MHz": 4.28}, "Sr3": {"Vzz_1e21_V_per_m2": -3.7, "asymmetry": 0.56, "isotope": "87Sr", "quadrupole_coupling_size_MHz": 27.3, "highest_NQR_line_MHz": 4.43}, "Rh": {"Vzz_1e21_V_per_m2": 1.0, "asymmetry": 0.78}, "Au1": {"Vzz_1e21_V_per_m2": 7.19, "asymmetry": 0.34, "Vzz_axis": "towards a neighbouring Sr", "isotope": "197Au", "quadrupole_coupling_size_MHz": 95.1, "highest_NQR_line_MHz": 48.5}, "Au2": {"Vzz_1e21_V_per_m2": -8.64, "asymmetry": 0.76, "Vzz_axis": "at 83° to its shortest bond (to Sr)", "isotope": "197Au", "quadrupole_coupling_size_MHz": 114, "highest_NQR_line_MHz": 62.4}}}, "structure": {"cell": {"a": 7.548, "b": 8.236, "c": 13.141, "beta": 122.78}, "sites": [["Sr", "4e", 0.0876, 0.0531, 0.2434], ["Sr", "4e", 0.2372, 0.6904, 0.0745], ["Sr", "4e", 0.382, 0.1713, 0.0645], ["Rh", "2a", 0, 0, 0], ["Au", "2d", 0.5, 0, 0.5], ["Au", "4e", 0.3072, 0.1091, 0.7588]], "relaxed_in": "r²SCAN", "starting_structure": "a calculated one from the Alexandria database"}, "ground_state": {"method": "r²SCAN", "program": "dft", "energy_above_hull_meV_per_atom": 38, "magnetic_order": "none"}, "notes_on_the_results": {"notes": ["By Löwdin's projections in the DFT code, Au1's d orbitals hold 9.70 electrons, and dxy + dx²−y² − (dxz + dyz)/2 − dz² is 0.00, with z along the axis of Vzz; Au2's d orbitals hold 9.73 electrons, and dxy + dx²−y² − (dxz + dyz)/2 − dz² is −0.01, with z along the axis of Vzz. These counts move charge from anions to cations, so they compare only between sites with like neighbours, and to about 0.03 electron. A positive imbalance makes Vzz more positive, but uneven p orbitals, which aren't counted, often outweigh it.", "The gradient at Au1 and Au2 is less sure than the known error says. Those of linear gold(I) were 11 to 38% too small, and those of square-planar gold(III) up to 1.9 mm/s off, most of all where the measured one is near zero.", "At Sr1, Sr2, Sr3 and Rh, a coarser mesh of k-points may change the gradient by up to a quarter, or by 0.04 × 10²¹ V/m² where it is small."]}, "run_times": {"this_property": ["r²SCAN single point with electric field gradients (20 atoms, 280 k-points): 69 s on 16 vCPUs (Intel Xeon).", "r²SCAN single point with electric field gradients on a coarser k-mesh as a check (20 atoms, 140 k-points): 4.4 min on 4 vCPUs (Intel Xeon).", "r²SCAN single point (20 atoms, 140 k-points): 67 s on 16 vCPUs (Intel Xeon).", "Together these used 54 vCPU-minutes."]}}